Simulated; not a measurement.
{"formula": "SrCuF6", "space_group": "P-1", "property": "electronic permittivity and Born charges", "method": {"name": "HSE06 perturbation theory, with the ions held, on the structure from r²SCAN, in its magnetic order", "program": "dft", "known_error": "In our tests of HSE06 on 15 magnetic insulators, beside four in which it gave no value or didn't finish, the electronic permittivity was typically 6% from the measured one, and no crystal's mean error was much over 10%, except in two compounds of Eu, whose values were 20 and 51% too high."}, "notes": ["The indices and the reflectance, at normal incidence, hold well below the gap and above the vibrations, and the polarisability is by Clausius and Mossotti's relation. A single permittivity is a mean over directions, and the single index and the reflectance follow from the mean electronic permittivity. The principal indices are listed lowest first, and the birefringence is their spread.", "Tensors have x along a and y in the plane of a and b, and a Born tensor is that of the atom at its site's listed position, with a row for each direction of the field. An element's sites are numbered in the structure's order.", "The structure's stability wasn't tested in HSE06.", "The remaining notes are on the crystal's structure and ground state.", "r²SCAN can choose the wrong magnetic order, or give one to a crystal that really has none."], "caution": "Some of these results are doubtful; see the notes after them.", "values": {"electronic_permittivity": 3.5, "refractive_index": 1.87, "principal_refractive_indices": [1.77, 1.816, 2.017], "birefringence": 0.247, "reflectance_below_the_gap": 0.092, "electronic_polarisability_Å3_per_formula_unit": 10.5, "electronic_permittivity_tensor": [[3.29, 0.01, 0.06], [0.01, 3.56, 0.46], [0.06, 0.46, 3.64]], "born_charges_e": [{"site": "Sr", "mean": 2.91, "tensor": [[2.87, 0.15, -0.16], [-0.13, 2.89, 0.22], [0.02, 0.43, 2.97]]}, {"site": "Cu", "mean": 2.26, "tensor": [[2.23, -0.13, -0.01], [-0.02, 2.28, 0.26], [-0.24, 0.07, 2.28]]}, {"site": "F1", "mean": -0.76, "tensor": [[-0.88, -0.3, 0.6], [-0.22, -0.51, 0.14], [0.53, 0.29, -0.88]]}, {"site": "F2", "mean": -0.73, "tensor": [[-0.66, 0.52, -0.16], [0.63, -1.1, 0.11], [-0.05, 0.08, -0.43]]}, {"site": "F3", "mean": -1.1, "tensor": [[-1.01, -0.23, -0.36], [-0.33, -0.97, -0.49], [-0.37, -0.61, -1.32]]}]}, "structure": {"cell": {"a": 4.485, "b": 4.69, "c": 5.968, "alpha": 103.17, "beta": 127.47, "gamma": 81.5}, "sites": [["Sr", "1a", 0, 0, 0], ["Cu", "1g", 0, 0.5, 0.5], ["F", "2i", 0.0857, 0.5636, 0.2605], ["F", "2i", 0.2939, 0.1839, 0.5568], ["F", "2i", 0.3961, 0.7477, 0.8227]], "relaxed_in": "r²SCAN", "starting_structure": "a calculated one from the Alexandria database"}, "ground_state": {"method": "r²SCAN", "program": "dft", "energy_above_hull_meV_per_atom": 0, "magnetic_order": "antiferromagnetic"}, "notes_on_the_results": {"notes": ["Where the gap without exact exchange is narrow or closed, as it is here, HSE06's electronic permittivity can be far off.", "The remaining notes are on the crystal's structure and ground state.", "The crystal's relaxation moved far from the starting structure.", "Without a U, the gap in r²SCAN of a compound with moments on an open d shell can be several times too narrow."]}, "run_times": {"this_property": ["HSE06 single point (16 atoms, 48 k-points, spin-polarised): 73 s on 16 vCPUs (Intel Xeon).", "HSE06 DFPT permittivity and Born charges with their ground state (16 atoms, 48 k-points, further k-points of its own for the field's response, spin-polarised): 6.6 min on 32 vCPUs (AMD EPYC).", "Together these used 3.9 vCPU-hours."]}}